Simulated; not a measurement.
{"formula": "Sr2GaBiP", "space_group": "P2_1/m", "property": "optical response and colour of a metal", "method": {"name": "r²SCAN+rVV10", "program": "dft", "known_error": "In our tests on 21 metals, its reflectance near 633 nm missed the measured one by 4 percentage points in the median, but by 19 to 28 in copper, TiN and AuAl₂, and in an earlier test by 38 in VN."}, "notes": ["The spectrum is that of independent particles, without local fields or spin–orbit coupling. The free electrons' damping isn't calculated, but taken as 0.1 eV. The transitions between bands are smeared by 0.1 eV, and their lifetimes, which would smooth peaks and dips, are left out.", "A reflectance is a flat surface's at normal incidence, and the colour is that of its mirror reflection in daylight. They and ε are means over polarisations. The film is free-standing and has that mean ε, and the sunlight is AM1.5G. The sphere is far smaller than the wavelength, and a value for a range is a mean over photon energy. The dip is the lowest clear local minimum from 390 to 750 nm, and its place is only rough.", "The lowest plasmon is taken as the first energy at which ε₁ rises through zero with an ε₂ under 2, or under 5 if that zero is sharp. The strongest peak of energy loss can lie far higher. Over 8 eV ε₁ often grazes zero, so the plasmon can be many eV wide, and another zero could have counted. Its energy hasn't been tested against measurement."], "structure": {"cell": {"a": 7.42, "b": 4.454, "c": 9.801, "beta": 107.38}, "sites": [["Sr", "2e", 0.2217, 0.25, 0.3912], ["Sr", "2e", 0.2311, 0.25, 0.9805], ["Ga", "2e", 0.5094, 0.25, 0.7805], ["Bi", "2e", 0.7141, 0.25, 0.3163], ["P", "2e", 0.8285, 0.25, 0.8188]], "relaxed_in": "r²SCAN+rVV10", "starting_structure": "a calculated one from the Alexandria database"}, "values": {"unscreened_plasma_energy_of_free_electrons_eV": 2.25, "least_unscreened_plasma_energy_over_polarisations_eV": 0.74, "polarisation_of_plasmon_and_onset": "in the direction in which the crystal conducts best", "lowest_plasmon_eV": 11.89, "interband_onset_eV": null, "reflectance_percent": {"450 nm": 34, "550 nm": 32, "633 nm": 34, "650 nm": 36}, "permittivity_at_633_nm": {"ε1": 4.9, "ε2": 8.5}, "dip_in_reflectance": {"wavelength_nm": 580, "reflectance_percent": 31}, "interband_ε2": {"0.5 eV": 8.0, "0.75 eV": 2.4, "1 eV": 4.9, "1.25 eV": 6.2, "1.5 eV": 6.5, "2 eV": 7.7, "3 eV": 10, "5 eV": 8.2}, "colour_CIELAB": {"L*": 63, "a*": 2, "b*": -2, "C*": 3}, "sunlight_absorbed_by_an_opaque_piece_percent": 65, "daylight_through_a_10_nm_film_percent": 47, "width_of_hyperbolic_range_eV": 0.2, "absorption_of_a_small_sphere_in_water_um2_per_um3": {"400 to 700 nm": 12, "700 to 1350 nm": 4.6}, "mean_interband_ε2_from_800_to_2500_nm": 5.1}, "ground_state": {"method": "r²SCAN+rVV10", "program": "dft", "energy_above_hull_meV_per_atom": 78, "magnetic_order": "none"}, "notes_on_the_results": {"notes": ["The free electrons' plasma energy is 2.25 eV (3.4 along b, 1.7 at 3° from a and 0.7 nearly perpendicular to the ab plane). The plasmon is given for light polarised in the direction in which the crystal conducts best. That polarisation's ε₁ first rises through zero at 0.82 eV, but with an ε₂ of 6.9 that is too damped to count as a plasmon. The lowest zero that is sharp, or has little loss, is the plasmon at 11.89 eV.", "Up to 8 eV, the mean ε₂ of the transitions between bands has local peaks of 12 at 1.8 eV and 12 at 3.4 eV. For light polarised in the direction in which the crystal conducts best, the ε₂ of the transitions between bands is already over 1 at 0.3 eV, the lowest energy that is looked at, so no onset is given. A clear window, in which it stays under 1 just above the plasmon, is looked for only where the plasmon lies under 5 eV.", "At 633 nm, by axis, ε is 1.5 + 11i along b, 4.6 + 6.9i at 29° from a and 8.6 + 7.3i at 46° from c. Depending on the polarisation, the reflectance runs from 27 to 42%, a contrast of 16 points by the unrounded values.", "Between 0.5 and 5 eV, a small sphere of it in water absorbs with its most prominent peak at 0.76 eV, where its cross-section for each volume is 6.7 μm² per μm³ and ε is −3.7 + 5.1i for the polarisation that absorbs most. By 5 eV that cross-section has risen further, to 56. The sphere's plasmon needs ε₁ near −3.5 and a small ε₂.", "From 0.54 eV to 0.74 eV the crystal is hyperbolic: ε₁ is negative for one polarisation and positive for another, and in both larger in size than ε₂. The loss matters least at 0.64 eV, where ε is −16 + 7.1i along b and 7.4 + 1.4i at 11° from c. Its lower end is set by the positive ε₁, and just beyond it ε is 7.5 + 7.9i nearly perpendicular to the ab plane. Its upper end is set by the negative ε₁, and just beyond it ε is −4.6 + 5.1i along b."]}, "run_times": {"this_property": ["r²SCAN+rVV10 single point with independent-particle optics (10 atoms, 200 k-points, 100-point k-mesh for the optics, 158 bands, k·p interpolation between the k-points): 43 s on 16 vCPUs (AMD EPYC)."]}}